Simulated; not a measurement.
{"formula": "C11H11CdNO5", "space_group": "P-1", "property": "relaxed structure and formation energy", "method": {"name": "r²SCAN+rVV10", "program": "dft", "known_error": "On molecular and organic crystals with hydrogen in our tests, none with a Hubbard U, it put 14 formation energies 0.1 eV per atom below their measured enthalpies, and made volumes 5% too small, on average. Its competing phases and elements may have used any of our builds. Put on one zero, their energies agreed within 0.13 meV per atom in nine of ten, but about one magnetic run in fifty ended in another state."}, "notes": ["The hull is built from a list of measured and predicted phases of these elements, in the same method. Most of those were relaxed by a learned potential and then loosely by DFT, which in a few left the potential's cell as it was.", "The formation energy leaves out zero-point energy, which matters with so much hydrogen.", "An organic compound can lie far above the hull and still keep, since its bonds change only over high barriers.", "The groups are judged by their atoms' distances, and leave out bonds to metals.", "A label such as H1 counts that element's sites, in the structure's order.", "The formation energy is relative to N₂ molecules, H₂ molecules, hcp Cd, graphite and O₂ molecules.", "Our list of phases has no other structure of this formula, so none was compared.", "The gap in r²SCAN+rVV10 is typically 20 to 30% too narrow, by our tests."], "structure": {"cell": {"a": 7.324, "b": 9.652, "c": 9.787, "alpha": 117.9, "beta": 103.78, "gamma": 91.53}, "sites": [["N", "2i", 0.1779, 0.1643, 0.154], ["H", "2i", -0.0084, 0.0247, 0.19], ["H", "2i", 0.0334, 0.7711, 0.7286], ["H", "2i", 0.055, 0.3548, 0.1647], ["H", "2i", 0.1632, 0.169, 0.3671], ["H", "2i", 0.2409, 0.2085, 0.7417], ["H", "2i", 0.2434, 0.9377, 0.0154], ["H", "2i", 0.3437, 0.9902, 0.528], ["H", "2i", 0.3171, 0.7142, 0.6254], ["H", "2i", 0.4077, 0.1037, 0.0603], ["H", "2i", 0.398, 0.0512, 0.2116], ["H", "2i", 0.4384, 0.6909, 0.3988], ["Cd", "2i", 0.2616, 0.5327, 0.0171], ["C", "2i", 0.0579, 0.8762, 0.3802], ["C", "2i", 0.0682, 0.146, 0.2516], ["C", "2i", 0.1221, 0.7488, 0.2501], ["C", "2i", 0.1358, 0.1178, 0.6359], ["C", "2i", 0.1587, 0.2799, 0.1167], ["C", "2i", 0.1932, 0.9945, 0.5165], ["C", "2i", 0.3152, 0.0579, 0.1068], ["C", "2i", 0.3695, 0.5313, 0.7678], ["C", "2i", 0.3967, 0.6205, 0.5695], ["C", "2i", 0.4332, 0.5135, 0.6273], ["C", "2i", 0.4638, 0.6076, 0.4437], ["O", "2i", 0.0326, 0.6074, 0.1752], ["O", "2i", 0.2498, 0.3033, 0.0348], ["O", "2i", 0.2682, 0.7843, 0.2188], ["O", "2i", 0.2658, 0.6313, 0.8258], ["O", "2i", 0.4249, 0.4398, 0.8261]], "relaxed_in": "r²SCAN+rVV10", "before_relaxation": {"source": "a measured one from the Crystallography Open Database", "space_group": "P-1", "cell": {"a": 7.452, "b": 9.776, "c": 9.847, "alpha": 118.26, "beta": 102.12, "gamma": 91.36}, "sites": [["N", "2i", 0.1732, 0.1709, 0.1573], ["H", "2i", 0.0029, 0.0551, 0.2136], ["H", "2i", 0.0198, 0.7634, 0.7183], ["H", "2i", 0.075, 0.3577, 0.1632], ["H", "2i", 0.155, 0.1867, 0.3644], ["H", "2i", 0.2263, 0.1967, 0.7147], ["H", "2i", 0.2343, 0.9535, 0.0332], ["H", "2i", 0.3143, 0.9856, 0.5094], ["H", "2i", 0.326, 0.7003, 0.6216], ["H", "2i", 0.3729, 0.0873, 0.0431], ["H", "2i", 0.389, 0.0628, 0.1946], ["H", "2i", 0.4314, 0.675, 0.4035], ["Cd", "2i", 0.2621, 0.5262, 0.0157], ["C", "2i", 0.0535, 0.8742, 0.3783], ["C", "2i", 0.0694, 0.1615, 0.2628], ["C", "2i", 0.1136, 0.7423, 0.2457], ["C", "2i", 0.1347, 0.1171, 0.6277], ["C", "2i", 0.1582, 0.2858, 0.1215], ["C", "2i", 0.1865, 0.9916, 0.5059], ["C", "2i", 0.303, 0.0595, 0.1025], ["C", "2i", 0.3735, 0.5322, 0.7713], ["C", "2i", 0.3963, 0.619, 0.5723], ["C", "2i", 0.437, 0.5139, 0.6291], ["C", "2i", 0.4595, 0.604, 0.4427], ["O", "2i", 0.0207, 0.6061, 0.1729], ["O", "2i", 0.247, 0.3045, 0.0365], ["O", "2i", 0.2591, 0.7702, 0.2126], ["O", "2i", 0.2679, 0.629, 0.828], ["O", "2i", 0.4304, 0.4437, 0.8296]]}}, "values": {"formation_energy_eV_per_atom": -0.432, "energy_above_hull_meV_per_atom": 157, "cohesive_energy_eV_per_atom": 4.94, "band_gap_eV": 3.51, "gap_is_direct": false, "least_direct_gap_eV": 3.56, "density_g_per_cm3": 1.98, "volume_Å3_per_atom": 10.1, "magnetic_order": "none", "covalent_groups_of_non_metals_per_formula_unit": {"C3H7NO": 1, "C8H4O4": 1}, "dimensions_of_bonding": 3, "is_polar": false, "nearest_neighbours_Å": {"H–C": 1.08, "C–O": 1.25, "N–C": 1.33, "C–C": 1.39, "Cd–O": 2.29}, "neighbours": {"N": "3 C (1 at 1.33 and 2 at 1.45 Å)", "H1, H2, H3, H4, H5, H6, H7, H8, H9, H10 and H11": "1 C at 1.08 to 1.10 Å", "Cd": "7 O at 2.29 to 2.47 Å", "C1 and C10": "3 C at 1.40 to 1.49 Å", "C2 and C7": "3 H at 1.09 Å and 1 N at 1.45 Å", "C3 and C8": "2 O at 1.25 to 1.28 Å (122° apart) and 1 C at 1.49 Å", "C4, C6, C9 and C11": "1 H at 1.08 Å and 2 C at 1.39 to 1.40 Å (C–C–C 120°)", "C5": "1 H at 1.10 Å, 1 O at 1.25 Å and 1 N at 1.33 Å (O–C–N 124°)", "O1 and O5": "1 C at 1.27 to 1.28 Å and 2 Cd at 2.30 to 2.45 Å", "O2, O3 and O4": "1 C at 1.25 to 1.26 Å and 1 Cd at 2.29 to 2.47 Å (C–O–Cd 88 to 123°)"}, "shortest_distances_of_other_pairs_Å": {"Cd–C": 2.71, "Cd–Cd": 3.63}, "lowest_mixture_of_other_formulas": [{"formula": "C", "share_of_atoms": 0.379}, {"formula": "NH3·H2O", "space_group": "Pbca", "share_of_atoms": 0.241, "formation_energy_eV_per_atom": -0.675}, {"formula": "H2O", "space_group": "R-3", "share_of_atoms": 0.207, "formation_energy_eV_per_atom": -1.067, "structure_is_from": "the Materials Project"}, {"formula": "Cd(OH)2", "space_group": "Cm", "share_of_atoms": 0.172, "formation_energy_eV_per_atom": -1.19, "structure_is_from": "the Materials Project"}], "energy_above_that_mixture_meV_per_atom": 157}, "measured": ["Measured at 150 K: a = 7.452 Å, b = 9.776 Å, c = 9.847 Å, α = 118.26°, β = 102.12° and γ = 91.36° (Burrows et al., Dalton Transactions, 2008; COD 7003715). The relaxed volume is 4.1% smaller. In the measured cell, the relaxed fractional coordinates put every atom but H within 0.14 Å of its measured place, and every H within 0.28 Å. A measured place of H is often rough, above all where it was found with X-rays, which hardly see H and put it too near the atom that it is bonded to."], "notes_on_the_results": {"notes": ["DFT reaches this structure both by itself and after a learned potential has taken the relaxation's first steps. No distortion of lower symmetry was looked for, except any that an order of spins or orbitals brings, so the crystal may be unstable against one.", "Through its 7 O, Cd shares edges with 2 Cd. That count leaves out N and C.", "No moments survive from a start with parallel spins.", "The band gap is indirect, from Γ to the zone-boundary point k = (0.5, 0, −0.5). The least direct gap lies at Γ. Here k is in the reciprocal axes of the conventional cell."]}, "run_times": {"relaxation_and_ground_state": ["The learned potential PET-MAD, first guess at the structure, which DFT may not use (58 atoms): 79 s on 4 vCPUs (AMD EPYC).", "r²SCAN+rVV10 single point, 3 runs (58 atoms): from 17 s to 24 s (both of those: 18 k-points, spin-polarised) on 16 vCPUs (AMD EPYC), summing to 62 s.", "r²SCAN+rVV10 relaxation, 3 runs (58 atoms): from 15 s (24 k-points, 2 steps) to 38 s (18 k-points, 14 steps) on 16 vCPUs (AMD EPYC), summing to 76 s.", "r²SCAN+rVV10 single point with band energies, 2 runs (58 atoms, 24 k-points): 25 s (bands at 77 k-points) and 31 s (bands at 91 k-points) on 16 vCPUs (AMD EPYC).", "Together these used 57 vCPU-minutes."]}}